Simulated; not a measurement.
{"series": "β-Hydride elimination from NEtMe in Ti(NEtMe)Z3, in the gas", "what_changes": "the ligand Z, which stays", "about": "These values are gathered from the members' own records, and the series may have further members that aren't given here. A pair of members is compared in the methods that have both. The methods disagree on it if two put it in opposite orders, each by more than any stated margin, and it's otherwise too close to tell if one is within that margin. Signs are counted likewise. A percentage is null where the mean size is within the margin. Agreement between methods doesn't show that they're right.", "quantities": [{"quantity": "the reaction's enthalpy at 298 K, in kJ/mol", "methods_and_checks": ["Single points, in Gaussian bases, on PBE0-D3(BJ) structures, with shared vibrational and spin–orbit terms. CCSD(T) is in a triple-zeta basis, with MP2's correction to quadruple zeta. A member may never have been made. The check that follows covers only the members that are marked as within it. On 16 measured enthalpies of reductive elimination (of H2, CH4, SiH4 or a halogen, mostly from groups 13 and 14), ωB97M-V is off by a mean of 11 kJ/mol (3.7%), and passes the marks that were set beforehand."], "members": [{"member": "TiCl3(NEtMe) (Z = Cl)", "ωB97M-V": 208.3, "PBE0-D3(BJ)": 227.3, "r²SCAN-D4": 226.8, "ωB97M(2)": 228.2, "CCSD(T)": 226.8}, {"member": "Ti(NEtMe)4 (Z = NEtMe, ethylmethylamido)", "ωB97M-V": 164.7, "PBE0-D3(BJ)": 178.4, "r²SCAN-D4": 173.7, "ωB97M(2)": 171.3}, {"member": "Ti(NEtMe)(OMe)3 (Z = OMe, methoxo)", "ωB97M-V": 158.9, "PBE0-D3(BJ)": 174.8, "r²SCAN-D4": 174.4, "ωB97M(2)": 168.0, "CCSD(T)": 170.9}], "agreement": {"margin": 4.0, "all methods": {"on_each_member's_sign": {"agree": 3, "disagree": 0}, "on_each_pair's_order": {"agree": 2, "disagree": 0, "too_close_to_tell": 1}}, "PBE0-D3(BJ) against ωB97M-V": {"on_each_member's_sign": {"agree": 3, "disagree": 0}, "on_each_pair's_order": {"agree": 2, "disagree": 0, "too_close_to_tell": 1}, "mean_difference": 16.2, "mean_absolute_difference_as_percent_of_the_mean_size": 9.1, "mean_absolute_difference_in_changes_between_members_as_percent_of_their_mean_size": 10.7}, "r²SCAN-D4 against ωB97M-V": {"on_each_member's_sign": {"agree": 3, "disagree": 0}, "on_each_pair's_order": {"agree": 2, "disagree": 0, "too_close_to_tell": 1}, "mean_difference": 14.3, "mean_absolute_difference_as_percent_of_the_mean_size": 8.1, "mean_absolute_difference_in_changes_between_members_as_percent_of_their_mean_size": 19.2}, "ωB97M(2) against ωB97M-V": {"on_each_member's_sign": {"agree": 3, "disagree": 0}, "on_each_pair's_order": {"agree": 2, "disagree": 0, "too_close_to_tell": 1}, "mean_difference": 11.9, "mean_absolute_difference_as_percent_of_the_mean_size": 6.7, "mean_absolute_difference_in_changes_between_members_as_percent_of_their_mean_size": 26.9}, "CCSD(T) against ωB97M-V": {"on_each_member's_sign": {"agree": 2, "disagree": 0}, "on_each_pair's_order": {"agree": 1, "disagree": 0}, "mean_difference": 15.2, "mean_absolute_difference_as_percent_of_the_mean_size": 8.3, "mean_absolute_difference_in_changes_between_members_as_percent_of_their_mean_size": 13.2}}}, {"quantity": "the saddle point's enthalpy over the separate reactants at 298 K, in kJ/mol", "methods_and_checks": ["Single points, in Gaussian bases, on PBE0-D3(BJ) structures, with shared vibrational and spin–orbit terms. CCSD(T) is in a triple-zeta basis, with MP2's correction to quadruple zeta. A member may never have been made. The check that follows covers only the members that are marked as within it. A check on 9 measured activation energies (of β-hydride elimination from alkyls of B, Al and Ga, and of the decay of SiH4, Si2H6 and GeH4) missed its marks, as only 5 gave a saddle in PBE0. With ωB97M-V added for such saddles, 9 of the same cases give one, and ωB97M-V is off by a mean of 10 kJ/mol (6.3%), and most on Si2H6, whose saddle lies under its products. Its changes between like molecules are 83% off, and too few are clear for a verdict."], "members": [{"member": "TiCl3(NEtMe) (Z = Cl)", "note": "In enthalpy the saddle lies below the separate products, so parting those takes more than this barrier.", "ωB97M-V": 195.9, "PBE0-D3(BJ)": 205.3, "r²SCAN-D4": 203.7, "ωB97M(2)": 208.6, "CCSD(T)": 205.4}, {"member": "Ti(NEtMe)4 (Z = NEtMe, ethylmethylamido)", "ωB97M-V": 177.8, "PBE0-D3(BJ)": 187.4, "r²SCAN-D4": 178.7, "ωB97M(2)": 177.4}, {"member": "Ti(NEtMe)(OMe)3 (Z = OMe, methoxo)", "ωB97M-V": 170.4, "PBE0-D3(BJ)": 181.0, "r²SCAN-D4": 172.8, "ωB97M(2)": 175.1, "CCSD(T)": 175.0}], "agreement": {"margin": 4.0, "all methods": {"on_each_member's_sign": {"agree": 3, "disagree": 0}, "on_each_pair's_order": {"agree": 2, "disagree": 0, "too_close_to_tell": 1}}, "PBE0-D3(BJ) against ωB97M-V": {"on_each_member's_sign": {"agree": 3, "disagree": 0}, "on_each_pair's_order": {"agree": 3, "disagree": 0}, "mean_difference": 9.87, "mean_absolute_difference_as_percent_of_the_mean_size": 5.4, "mean_absolute_difference_in_changes_between_members_as_percent_of_their_mean_size": 4.7}, "r²SCAN-D4 against ωB97M-V": {"on_each_member's_sign": {"agree": 3, "disagree": 0}, "on_each_pair's_order": {"agree": 3, "disagree": 0}, "mean_difference": 3.7, "mean_absolute_difference_as_percent_of_the_mean_size": 2.0, "mean_absolute_difference_in_changes_between_members_as_percent_of_their_mean_size": 27.1}, "ωB97M(2) against ωB97M-V": {"on_each_member's_sign": {"agree": 3, "disagree": 0}, "on_each_pair's_order": {"agree": 2, "disagree": 0, "too_close_to_tell": 1}, "mean_difference": 5.67, "mean_absolute_difference_as_percent_of_the_mean_size": 3.3, "mean_absolute_difference_in_changes_between_members_as_percent_of_their_mean_size": 51.4}, "CCSD(T) against ωB97M-V": {"on_each_member's_sign": {"agree": 2, "disagree": 0}, "on_each_pair's_order": {"agree": 1, "disagree": 0}, "mean_difference": 7.05, "mean_absolute_difference_as_percent_of_the_mean_size": 3.8, "mean_absolute_difference_in_changes_between_members_as_percent_of_their_mean_size": 19.2}}}]}